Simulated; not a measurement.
{"formula": "La2ScRh4Sb3", "space_group": "P-4m2", "property": "plasma frequency and Fermi velocity", "method": {"name": "r²SCAN", "program": "The DFT code and BoltzTraP2 26.3.1", "known_error": "In our tests on 28 metals, its plasma frequencies missed the measured ones by 13% in the median and were mostly too high, most of all in the magnets Fe and FeSn, at 1.7 and 2.6 times the measured."}, "notes": ["BoltzTraP2 interpolated the bands from 330 irreducible k-points. The sums over the Fermi surface are at 300 K, without spin–orbit coupling. The plasma frequency is Drude's, unscreened. All electrons are taken to have one mean free path λ, which isn't calculated. Correlations that make electrons heavier are left out.", "These are the figures of the magnetic order that is given, and can change much with that order.", "The remaining notes are on the crystal's structure and ground state.", "The magnetic orders were compared without spin–orbit coupling, which is strong on Rh, and can change which is lowest."], "caution": "The crystal's structure or ground state is in some doubt; see the notes after the results.", "structure": {"cell": {"a": 4.43, "c": 11.002}, "sites": [["La", "2g", 0, 0.5, 0.2606], ["Sc", "1a", 0, 0, 0], ["Rh", "1c", 0.5, 0.5, 0.5], ["Rh", "1d", 0, 0, 0.5], ["Rh", "2g", 0, 0.5, 0.865], ["Sb", "1b", 0.5, 0.5, 0], ["Sb", "2g", 0, 0.5, 0.63]], "relaxed_in": "r²SCAN", "starting_structure": "a calculated one from the Alexandria database"}, "values": {"plasma_frequency_eV": 2.48, "rms_fermi_velocity_1e5_m_per_s": 2.77, "resistivity_times_mean_free_path_1e-16_ohm_m2": 25.8, "lowest_plasma_frequency_eV": 2.18, "highest_plasma_frequency_eV": 2.62, "resistivity_times_mean_free_path_along_best_axis_1e-16_ohm_m2": 21.0, "resistivity_times_mean_free_path_along_worst_axis_1e-16_ohm_m2": 47.2}, "ground_state": {"method": "r²SCAN", "program": "dft", "energy_above_hull_meV_per_atom": 44, "magnetic_order": "antiferromagnetic", "kind_of_order_is_decided_in_this_method": false}, "notes_on_the_results": {"notes": ["The plasma frequency is 2.62 eV in the ab plane and 2.18 along c, with a root mean square of 2.48. On their own k-mesh, these sums have 0.66 states per eV and atom at the Fermi level.", "The resistivity times λ is 21.0 × 10⁻¹⁶ Ω m² in the ab plane and 47.2 along c, with a harmonic mean of 25.8.", "The remaining notes are on the crystal's structure and ground state.", "The magnetic order is undecided, since the lowest states are too close to rank with confidence. DFT often gives a metal weak moments that the real one lacks, so this one's may not be real."]}, "run_times": {"this_property": ["r²SCAN single point with band energies, 7 runs (20 atoms, 256 k-points, spin-polarised): from 88 s (bands at 40 k-points) to 6.2 min (bands at 320 k-points) on 16 vCPUs (AMD EPYC), summing to 28 min.", "BoltzTraP2, band interpolation and Boltzmann transport, 4 runs (20 atoms, 26 bands): from 4 s (40 irreducible k-points) to 6 s (330 irreducible k-points) on 4 vCPUs (AMD EPYC), summing to 20 s.", "Together these used 7.6 vCPU-hours."]}}